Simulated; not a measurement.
{"formula": "Na3Ni2OsO6", "space_group": "C2/m", "property": "effective masses", "method": {"name": "r²SCAN+U without spin–orbit coupling or phonons, as the bare bands' conductivity masses, averaged over each edge's carriers at 300 K", "program": "The DFT code and BoltzTraP2 26.3.1"}, "notes": ["A carrier's mass is the harmonic mean over directions.", "The distance to the next band is the least at one k-point, among the states within 0.1 eV of the edge.", "Spin–orbit coupling on its heavy atoms can change the masses markedly.", "The moments are held in their order, which a real crystal may have lost at 300 K. Another order, even of nearly the same energy, can halve or double a heavy mass.", "Values are capped at 50 mₑ. A heavier mass is only rough, and the interpolation's noise can make it far too light.", "These masses can depend strongly on the U, and with the same U two codes differed by a quarter in one of our tests. Real carriers in such a crystal may hop as small polarons, which are left out.", "The remaining notes are on the crystal's structure and ground state.", "The magnetic orders were compared without spin–orbit coupling, which is strong on Os, and can change which is lowest.", "r²SCAN+U can choose the wrong magnetic order, or give one to a crystal that really has none."], "caution": "Some of these results are doubtful; see the notes after them.", "values": {"electron_mass_mₑ": 1.4, "electron_masses_by_direction_mₑ": {"along a": 0.94, "along b": 0.95, "normal to the ab plane": "over 50"}, "electron_density_of_states_mass_mₑ": 2.5, "effective_density_of_conduction_states_at_300_K_per_cm3": 1e+20, "distance_to_the_next_conduction_band_of_its_spin_eV": 0.53, "hole_mass_mₑ": 6.4, "hole_masses_by_direction_mₑ": {"along a": 3.8, "along b": 5.4, "normal to the ab plane": 39}, "hole_density_of_states_mass_mₑ": 11, "effective_density_of_valence_states_at_300_K_per_cm3": 9.2e+20, "distance_to_the_next_valence_band_of_its_spin_eV": 0.01}, "structure": {"cell": {"a": 5.292, "b": 9.161, "c": 5.538, "beta": 108.59}, "sites": [["Na", "2a", 0, 0, 0], ["Na", "4g", 0, 0.3269, 0], ["Ni", "4h", 0, 0.1663, 0.5], ["Os", "2d", 0, 0.5, 0.5], ["O", "4i", 0.2516, 0, 0.7031], ["O", "8j", 0.2262, 0.3415, 0.7032]], "relaxed_in": "r²SCAN+U (U = 2.4 eV on Ni)", "starting_structure": "a calculated one from the Open Quantum Materials Database"}, "ground_state": {"method": "r²SCAN+U", "program": "dft", "energy_above_hull_meV_per_atom": 0, "magnetic_order": "antiferromagnetic", "kind_of_order_is_decided_in_this_method": false}, "notes_on_the_results": {"notes": ["Electrons: 0.94 mₑ along a, 0.95 along b and 410 normal to the ab plane, with a harmonic mean of 1.41. Their density-of-states mass, with all bands and valleys, is 2.52 mₑ. At the edge's own wavevector, the next band of its spin lies 0.72 eV higher. Among the states within 0.1 eV of the edge, that vertical distance falls to about 0.53 eV.", "The gap of these bands, 1.28 eV, is well under HSE06's, 2.48, but HSE06 can overstate the gaps of such compounds, so either may be the nearer.", "The magnetic cell is twice as large as the crystal's primitive cell. That folds the bands, so the next band can be the same one, brought from another wavevector.", "The remaining notes are on the crystal's structure and ground state.", "The magnetic order is undecided, since the lowest states are too close to rank with confidence.", "The gap depends on the order: in r²SCAN+U and on the same k-points, another state, with a net moment of 1.0 μB per formula unit, has a gap that is 0.10 eV narrower.", "The crystal has moments on Os, which has no U, and in our tests on such compounds the gap in r²SCAN+U was typically a third of HSE06's."], "on_the_method": {"known_error": "We have no test on magnets or on bands as narrow as its holes', whose masses depend strongly on the functional and the U, and whose real carriers often hop as small polarons."}}, "run_times": {"this_property": ["r²SCAN+U single point with band energies, 5 runs (24 atoms, 144 k-points, spin-polarised): from 21 s (bands at 65 k-points) to 73 s (bands at 320 k-points) on 16 vCPUs (AMD EPYC), summing to 4.2 min.", "BoltzTraP2, band interpolation and Boltzmann transport (24 atoms, 12 bands, 578 irreducible k-points): 8 s on 4 vCPUs (Intel Xeon).", "Together these used 68 vCPU-minutes."]}}